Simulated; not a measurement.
{"property": "XPS core-level shifts at a defect", "host": "crystalline InGaZnO₄, with Ga and Zn ordered in rows", "formula": "InGaZnO4", "space_group": "P2/m", "defect": "an interstitial N", "symbol": "N_i(+3)", "charge": 3, "series": ["Core-level shifts of the host's atoms around an interstitial guest in crystalline InGaZnO₄, with Ga and Zn ordered in rows"], "method": "Every value is calculated by DFT, and not measured, in the plane-wave PAW program VASP 6.6.1. The cell has 168 sites, on a lattice from r²SCAN in our DFT code, with one mean-value k-point, a cutoff of 410 eV, a finer grid for the density than usual and the PAW files Ga_d_GW, In_d, N, O and Zn. The start is the lowest state of this charge in an earlier search of many sites, shapes and spins, in r²SCAN and HSE06. Its relaxation is in the meta-GGA r²SCAN, as a closed shell. That state's bonds, charges and core levels are used to choose at most three atoms, within 5.5 Å of the defect. On that structure, r²SCAN, the screened hybrid HSE06 and the GGA PBEsol give each one's binding energy as the difference of two total energies (ΔSCF), without and with a whole core hole. Its electron leaves the cell, the valence electrons relax, and the atoms and the other core electrons are held. The hole has no spin, and there is no spin–orbit coupling. Such an energy holds a constant of the PAW file, so only its shift is given, from a reference in the same supercell. Our own code aligns each cell with the perfect one by its far atoms' core levels, and takes out the potential of a charged defect's images, as Kumagai and Oba's point charges (Phys. Rev. B 89, 195205) in the crystal's calculated static permittivity. Bader charges are from critic2, with the smooth valence density summed in the whole density's basins, so they can differ from all-electron ones. The warm-ups start from neutral atoms' density, which in a charged cell draws a harmless warning from VASP's mixer (BRMIX).", "definitions": "A positive shift is to a higher binding energy. It's that between two peaks of one sample, with one Fermi level, in the limit of few defects. A defect that moves the Fermi level also moves all the peaks together, which isn't counted. A charged defect's own potential is counted, with no screening by free carriers or by a nearby defect of the other sign. The initial-state part is from the Kohn–Sham core level in the ground state, and the screening part is the rest, which is negative where the electrons screen the hole better than at the reference. The final state is the one that an SCF with a closed shell reached, and there are no satellites, widths or intensities. Few atoms lie beside a dilute defect, so a shift doesn't show that its peak could be seen. A small v is a vacancy.", "lab_check": "This method missed its lab check, whose mark was a mean miss of 25%. On 36 shifts of a host's atom with one or two known bonds changed, r²SCAN's mean miss was 0.63 eV, or 56% of the measured shifts' mean size (59% in HSE06 and 52% in PBEsol). Of the 34 that were measured at 0.3 eV or more, it gave 33 the right sign and 1 almost no shift, but it gave the smaller shift of Si–H in silicon the wrong sign. All are lines of O, C, Si, Ge or As, so no metal's line was checked, and none was measured at a lone defect in a bulk crystal. They are of the same bond at a surface, at an interface or in a film, where its strain, screening and charge differ. Our shift was too large in 13 of the 14 where our defect was charged (mostly O–H), and too small in 15 of the 22 where it was neutral. On 6 shifts between two forms of a guest, mostly in heavily doped or implanted samples, r²SCAN's mean miss was 2.55 eV (89%), with every sign right. Most of that miss is from two shifts in SiO₂ between forms of opposite charge, which it made about 2.5 times too large.", "known_error": "In our tests in r²SCAN, a cell about twice as large moved 35 shifts at 16 charged defects by a mean 0.02 eV (1.5% of their mean size) and at most 0.08, and 12 shifts at 6 neutral ones by a mean 0.04 eV (6%) and at most 0.15, at a deep defect in silicon. A cutoff of 600 eV with harder PAW files for the light elements moved 20 shifts by a mean 0.01 eV (0.7%). Like atoms' core levels in the perfect cells differ by up to 0.04 eV, and mostly by under 0.01, so a shift of under 0.1 eV means little. Searching 47 defects again, with three times the random moves, found a state that was over 0.1 eV lower at 5 of their 154 stable charges (3%), all in oxides.", "lines": [{"line": "N 1s", "atom": "N1", "which": "the defect's own N", "neighbours_in_r²SCAN": "2 O at 1.26 to 1.29 Å and 1 In at 2.33 Å", "Bader_charge_in_r²SCAN_e": 0.53, "against": "the line of N_O(-1) in the same crystal", "no_value": {"r²SCAN": "With the core hole, a level was partly filled."}}, {"line": "O 1s", "atom": "O2", "which": "the O whose bonds the defect changes most, or one of several such, which is on or near a site of its own, 1.3 Å from the nearest part of the defect", "neighbours_in_r²SCAN": "1 N at 1.26 Å and 1 Ga at 2.19 Å", "Bader_charge_in_r²SCAN_e": -0.68, "against": "the line of O on the same kind of site in the perfect crystal", "no_value": {"r²SCAN": "With the core hole, the far atoms feel about half of the usual charge or less, by a rough test of ours. So unless a filled defect level is only polarised, the valence band may have given the defect much of an electron, leaving a hole spread over the cell, whose energy this cell can't give."}}, {"line": "In 3d", "atom": "In4", "which": "the In whose bonds the defect changes most, or one of several such, which is on or near a site of its own, 2.3 Å from the nearest part of the defect", "neighbours_in_r²SCAN": "6 O at 2.09 to 2.37 Å and 1 N at 2.33 Å", "Bader_charge_in_r²SCAN_e": 1.96, "against": "the line of In on the same kind of site in the perfect crystal", "shift_eV": {"r²SCAN": 0.98, "HSE06": 1.02, "PBEsol": 0.92}, "shift_from_the_mean_line_of_all_its_sites_eV": {"r²SCAN": 0.95, "HSE06": 1.0, "PBEsol": 0.9}, "agreement_between_methods": "The three methods agree on the sign. They span 0.10 eV, or 10% of their mean size.", "parts_in_r²SCAN_eV": {"initial_state": 1.02, "screening": -0.04}, "alignment_and_images_included_in_r²SCAN_eV": 0.82, "reference_sites_in_r²SCAN": [{"is_this_atom's": true, "share": 0.5, "neighbours": "6 O at 2.17 to 2.23 Å", "Bader_charge_e": 1.94, "shift_from_the_mean_eV": -0.03}, {"share": 0.5, "neighbours": "6 O at 2.15 to 2.21 Å", "Bader_charge_e": 1.94, "shift_from_the_mean_eV": 0.03}]}], "structure_in_r²SCAN": {"shape": "One N lies between the sites, with 2 O at 1.26 to 1.29 Å and 1 In at 2.33 Å. Of the host's other atoms, these have drawn together: In–O from 3.38 to 2.37 Å.", "largest_force_eV_per_Å": 0.03, "nearest_and_most_shifted_atoms": {"columns": "atom, x, y and z (Å from the defect's middle), Bader charge (e), and initial-state shift (eV; Ga 2p, In 3d, N 1s, O 1s and Zn 2p) from its own site in the perfect crystal, or for one of the defect's own atoms from its reference", "rows": ["N1 0.000 0.000 0.000 +0.53 +9.08", "O2 -1.091 -0.618 0.089 -0.68 +4.70", "O3 0.350 0.192 -1.229 -0.72 +4.75", "In4 1.023 0.598 2.004 +1.96 +1.02", "Ga5 -1.224 -0.702 -2.096 +1.91 +1.84", "O6 0.895 2.373 0.525 -1.26 +0.76", "O7 2.500 -0.410 0.544 -1.26 +0.78", "O8 0.749 -1.464 2.454 -1.26 +0.92", "O9 -0.898 1.394 2.450 -1.27 +0.95", "Zn10 2.639 -0.567 -1.400 +1.32 +1.62", "Zn11 0.824 2.593 -1.415 +1.32 +1.60", "In12 -2.636 0.522 1.684 +1.93 +1.03", "In13 -0.882 -2.548 1.716 +1.93 +1.05", "O14 -0.911 -2.470 -1.865 -1.28 +1.14", "O15 -2.592 0.469 -1.886 -1.28 +1.15", "O16 0.714 -3.309 0.361 -1.29 +0.76", "O17 -0.796 -0.451 -3.878 -1.30 +1.76", "O18 2.266 -0.455 -3.654 -1.29 +1.36", "O19 0.733 2.222 -3.669 -1.28 +1.33"]}, "references": {"N_O(-1)": "One N lies on a 4-fold site of O, with 2 Ga at 1.87 Å and 2 Zn at 1.93 to 2.07 Å. The site of O that holds N is of kind 2 of 4, which has 2 Ga at 1.90 Å and 2 Zn at 1.99 to 2.34 Å in the perfect crystal."}, "primitive_cell_Å": ["6.6346 0.0248 0.0275", "-1.6479 2.8543 0.0000", "1.6985 0.9806 8.6074"], "supercell_matrix": [[-2, -3, 1], [0, 3, -1], [-1, -3, -1]], "nearest_image_Å": 13.2}, "run_times": ["r²SCAN relaxation in VASP, with core levels and a triplet's single point, 2 runs (168 to 169 atoms): 2,848 to 3,899 s each on 16 vCPUs (AMD EPYC).", "r²SCAN relaxation of the perfect cell in VASP, with core levels (168 atoms): 1,183 s on 16 vCPUs (AMD EPYC).", "r²SCAN single point in VASP, and its Bader charges in critic2, 3 runs (168 to 169 atoms): 680 to 1,279 s each on 16 vCPUs (AMD EPYC).", "r²SCAN single points without a core hole and with each, in VASP, from a semilocal warm-up, 4 runs (168 to 169 atoms): 1,189 to 7,398 s each on 16 vCPUs (AMD EPYC).", "HSE06 single point without a core hole, in VASP, from a semilocal warm-up, 2 runs (168 to 169 atoms): 2,853 to 3,777 s each on 16 vCPUs (AMD EPYC).", "HSE06 single point with a core hole, in VASP, from a semilocal warm-up, 3 runs (168 to 169 atoms): 2,360 to 3,736 s each on 16 vCPUs (AMD EPYC).", "PBEsol single points without a core hole and with each, in VASP, from a semilocal warm-up, 2 runs (168 to 169 atoms): 609 to 2,560 s each on 16 vCPUs (AMD EPYC, Intel Xeon).", "PBEsol single point without a core hole, in VASP, from a semilocal warm-up (168 atoms): 293 s on 16 vCPUs (AMD EPYC)."]}